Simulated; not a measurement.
{"formula": "BaGa2O4", "space_group": "Cmc2_1", "property": "Pockels effect", "method": {"name": "r²SCAN perturbation theory for χ⁽²⁾, the Raman tensors, the Born charges and the vibrations at Γ, in a clamped cell at 0 K and at low optical frequency", "program": "The DFT code, with our own scripts for combining those by Veithen, Gonze and Ghosez's formula", "known_error": "In our tests on ten bulk crystals with gaps over 1.5 eV in r²SCAN, a main entry was typically 16% from the measured one and 0.6 to 1.3 times it, but three or four times off against films of AlN and GaN, and other entries were rougher."}, "notes": ["r is in Voigt's notation, with x, y and z along a, b and c. Symmetry gives the entries that aren't listed, and all change sign in the inverted crystal.", "Each largest value is over all polarisations of the light and directions of the field. The field's sense, which isn't given, is the one that makes r positive, and its parts' signs follow that.", "A field E changes the refractive index n by −n³rE/2.", "The remaining notes are on the crystal's structure and ground state.", "The gap in r²SCAN is typically 20 to 30% too narrow, by our tests."], "values": {"largest_r_pm_per_V": 1.91, "largest_n3r_pm_per_V": 11.6, "largest_n3r_over_the_permittivity_along_the_field_pm_per_V": 1.09, "of_the_largest_r": {"light_polarised": "at θ = 46° from z and φ = 90° from x", "field": "at θ = 89° from z and φ = 90° from x", "electrons_part_pm_per_V": 0.7, "ions_part_pm_per_V": 1.2, "clamped_permittivity_along_the_field": 11.0, "vibrations_that_give_most": [{"frequency_cm-1": 117, "part_pm_per_V": 0.97, "kinetic_energy": "61% on O, 29% on Ba and 10% on Ga"}]}, "of_the_largest_n3r": {"light_polarised": "at θ = 52° from z and φ = 90° from x", "field": "at θ = 76° from z and φ = 90° from x", "refractive_index": 1.826, "r_pm_per_V": 1.9, "electrons_part_pm_per_V": 0.68, "ions_part_pm_per_V": 1.22, "vibrations_that_give_most": [{"frequency_cm-1": 117, "part_pm_per_V": 0.91, "kinetic_energy": "61% on O, 29% on Ba and 10% on Ga"}]}, "of_the_largest_n3r_over_the_permittivity": {"light_polarised": "along b", "field": "along c", "refractive_index": 1.832, "r_pm_per_V": 1.86, "electrons_part_pm_per_V": 0.7, "ions_part_pm_per_V": 1.16, "clamped_permittivity_along_the_field": 10.5, "vibrations_that_give_most": [{"frequency_cm-1": 77, "part_pm_per_V": 0.55, "kinetic_energy": "85% on Ba"}, {"frequency_cm-1": 243, "part_pm_per_V": 0.49, "kinetic_energy": "58% on Ga and 42% on O"}]}, "r_pm_per_V": {"r42": 1.91, "r23": 1.86, "r33": -1.86, "r13": 0.58, "r51": 0.54}, "electrons_parts_pm_per_V": {"r42": 0.71, "r23": 0.7, "r33": -0.93, "r13": 0.17, "r51": 0.16}, "ions_parts_pm_per_V": {"r42": 1.2, "r23": 1.16, "r33": -0.93, "r13": 0.41, "r51": 0.38}, "refractive_indices_for_light_polarised": {"along a": 1.789, "along b": 1.832, "along c": 1.818}}, "structure": {"cell": {"a": 8.51, "b": 18.835, "c": 5.337}, "sites": [["Ba", "4a", 0, 0.1195, 0], ["Ba", "4a", 0, 0.37, 0.4643], ["Ga", "8b", 0.2042, 0.2102, 0.4728], ["Ga", "8b", 0.216, 0.0442, 0.4935], ["O", "4a", 0, 0.0525, 0.4845], ["O", "4a", 0, 0.2205, 0.3655], ["O", "8b", 0.2101, 0.3732, 0.8515], ["O", "8b", 0.2116, 0.2107, 0.818], ["O", "8b", 0.2243, 0.4635, 0.324]], "relaxed_in": "r²SCAN", "starting_structure": "a guess, made by putting other elements into another crystal's structure, and relaxing or resizing it with learned potentials"}, "ground_state": {"method": "r²SCAN", "program": "dft", "energy_above_hull_meV_per_atom": 0, "magnetic_order": "none"}, "notes_on_the_results": {"notes": ["The electrons' response keeps r²SCAN's own gap, which is about 3.9 eV on its k-mesh, though a mesh can miss the band edges. The cell is clamped, as above its acoustic resonances, so the part that a piezoelectric strain adds is left out."]}, "run_times": {"this_property": ["r²SCAN DFPT Raman tensors and χ⁽²⁾ with their ground state (28 atoms, 12 k-points, 45-point k-mesh for the density and further k-points of its own for the field's response): 2.3 min on 16 vCPUs (AMD EPYC).", "r²SCAN DFPT Γ-point phonons, permittivity and Born charges with their ground state (28 atoms, 24 k-points, further k-points of its own for the field's response): 2.2 min on 16 vCPUs (AMD EPYC).", "Together these used 73 vCPU-minutes."]}}